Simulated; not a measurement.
{"what": "The passage of one In atom through monolayer 1H-MoS₂ with no defect, at 4% biaxial tension.", "series": ["Metals through monolayer 1H-MoS₂ with no defect, at 4% biaxial tension (the metal changes)", "In through monolayer 1H-MoS₂ with no defect, under biaxial tension (the strain changes)"], "method": "Plane-wave PAW DFT in our DFT code, with a smooth cutoff about 450 eV, Gaussian smearing of 0.01 eV, a dipole correction and a search for lower electronic states at each minimum and top. Structures, and every value that names no other method, are from r²SCAN+rVV10 on Γ alone, at its own lattice constant. The values of HSE06+rVV10, rev-vdW-DF2, RPBE are single points at those structures, and not their own minima or saddles. HSE06's rVV10 has our DFT code's own fitted damping. RPBE has no dispersion. Each value under energies includes the change that r²SCAN+rVV10 gave on a Γ-centred 3×3 k-mesh. The periodic cell is neutral, with one guest, and the sheet free-standing, with no substrate, metal film or field. Energies are static, with no zero-point or thermal terms, and with collinear spin and no spin–orbit coupling.", "search": "The learned potential PET-MAD-S 1.6 proposed the structures: it dropped the atom on up to ten spots of each face (or of one, where they're alike) and put it at 16 random places in the sheet, all within 2.5 Å of the cell's middle, and relaxed 12 ways through, of which 1 had its minima relaxed in DFT. The minima and tops given here were then relaxed in r²SCAN+rVV10, with every atom free and the cell fixed, the tops by a climbing elastic band. The atom was also dropped on any of the usual sites that those lacked in r²SCAN+rVV10 itself. The path is the lowest over all those hops, which may be joined through copies by symmetry. Hops that looked far lower than the highest weren't climbed. No path was tried on which the atom stays behind in place of one of the sheet's, so a lower route may exist. The landings and the path were chosen on the coarser k-mesh. In choosing the deepest minimum, one more within 0.15 eV of the lowest was also compared on the finer one.", "lab_check": "The barriers are unchecked, as we found no measured one for a metal's passage through a known opening. Against related measurements, mostly on supported sheets or bulk crystals, r²SCAN+rVV10 missed two of our marks. Taking a top under the free atom's energy plus 0.3 eV as passable, it gave 4 of 5 reported outcomes (3 of them inferred with DFT's help), but not the only one that was blocked, Au at bilayer silica. For K on graphene it gave a binding 46% (0.46 eV) stronger, and a height just over 7% lower, than those on graphite, against marks of 25% and 7%. It met our marks on 6 bond lengths in graphene's holes (1.2% off on average; 4 are EXAFS fits of N-doped carbon powders) and on adatoms' sites and magnetism (5 of 6 right, but not Co's site).", "known_errors": "The search can miss a lower path or minimum. A second one, with other random starts and twice the effort, moved 5 of 58 random cases' barriers by over 0.1 eV: one down by 0.4 eV (53%), and four up by 8 to 14%. Another learned potential led DFT to a barrier over 0.1 eV lower in 2 of 27 (by 4 to 5%), and to such a deeper minimum in 1 of 28 (by 7% of its binding). Cells about twice as large moved 10 barriers by 0.05 eV on average (1.5% of their mean, but 45% of the smallest), and their binding energies by up to 7%, though the cases that depend most on the k-mesh weren't among them. In 4 cases VASP, on the same structures, differed by up to 0.02 eV in the barrier (at most 8%) and up to 0.13 eV in the binding energy (29% of that one).", "definitions": "A minimum counts if the guest has pulled none of the sheet's atoms from its place, or else only where no other was found. A landing is the lowest such one that an atom dropped from that side relaxed into, which can lie within the sheet, or at which the proposed paths stopped at over 2.1 Å from the middle on that side, if the way from there has the same top. A barrier is the path's top over that landing, so it leaves out the energy to get away again afterwards. The binding energy is the free atom's and the empty sheet's, less that of the deepest minimum that counts, which needn't lie on the path. A height is over the sheet's middle plane, as that lies about the atom. The solid metal is tetragonal In.", "empty_sheet": {"cell": "Mo27S54", "unstrained_lattice_constant_A": 3.172, "faces_are_alike": true, "widest_straight_channel_radius_to_the_nuclei_A": 1.9, "cell_moment_muB": {"r²SCAN+rVV10": 0.0, "HSE06+rVV10": 0.0, "rev-vdW-DF2": 0.0, "RPBE": 0.0}, "highest_filled_and_lowest_empty_level_from_the_upper_vacuum_eV": {"r²SCAN+rVV10": [-5.91, -5.02], "HSE06+rVV10": [-6.21, -4.96]}}, "free_atom_moment_muB": {"r²SCAN+rVV10": 1.0, "HSE06+rVV10": 1.0, "rev-vdW-DF2": 1.0, "RPBE": 1.0}, "energies": {"barrier_from_above_eV": {"r²SCAN+rVV10": 4.56, "HSE06+rVV10": 4.11, "rev-vdW-DF2": 4.66, "RPBE": 4.9}, "binding_energy_eV": {"r²SCAN+rVV10": 2.03, "HSE06+rVV10": 2.19, "rev-vdW-DF2": 1.87, "RPBE": 1.27}, "top_over_the_free_atom_eV": {"r²SCAN+rVV10": 2.53, "HSE06+rVV10": 1.92, "rev-vdW-DF2": 2.8, "RPBE": 3.63}, "deepest_minimum_over_the_solid_metal_eV": {"r²SCAN+rVV10": 0.62}, "top_over_the_solid_metal_eV": {"r²SCAN+rVV10": 5.18}}, "agreement": {"barrier_from_above": "The 4 functionals span 0.79 eV (17% of r²SCAN+rVV10's value), and agree on the sign.", "binding_energy": "The 4 functionals span 0.92 eV (45% of r²SCAN+rVV10's value), and agree on the sign.", "top_over_the_free_atom": "The 4 functionals span 1.71 eV (68% of r²SCAN+rVV10's value), and agree on the sign."}, "rates": {"about": "log₁₀ of the passages a second of an atom at the upper landing, by Arrhenius's law with an assumed, and not calculated, attempt frequency of 10¹³ per second. It leaves out getting away on the far side, and the atom's leaving by easier ways.", "at_100_C": {"r²SCAN+rVV10": -48.6, "HSE06+rVV10": -42.5, "rev-vdW-DF2": -49.9, "RPBE": -53.2, "spread_in_decades": 10.7}, "at_400_C": {"r²SCAN+rVV10": -21.1, "HSE06+rVV10": -17.8, "rev-vdW-DF2": -21.9, "RPBE": -23.7, "spread_in_decades": 5.9}}, "landing_from_above": {"height_A": 3.65, "nearest_neighbours_A": {"S": [2.89, 2.89, 2.89]}, "guest_hirshfeld_moment_muB": 0.0, "guest_bader_charge_e": 0.74, "largest_move_of_a_sheet_atom_A": 0.03, "cell_moment_muB": {"r²SCAN+rVV10": 1.0, "HSE06+rVV10": 1.0, "rev-vdW-DF2": 1.0, "RPBE": 1.0}, "about_the_moments": "On the finer k-mesh r²SCAN+rVV10 gives the cell 0.56 μB, so these moments, and the splitting of any levels, come partly from the coarser one.", "highest_filled_and_lowest_empty_level_from_the_upper_vacuum_eV": {"r²SCAN+rVV10": [-4.7, -4.59], "HSE06+rVV10": [-4.85, -4.51]}}, "top_of_the_path": {"height_A": 1.7, "nearest_neighbours_A": {"S": [2.31], "Mo": [2.58]}, "guest_hirshfeld_moment_muB": 0.01, "guest_bader_charge_e": 0.91, "sheet_bonds_opened": ["Mo–S from 2.44 to 4.62 Å", "Mo–S from 2.44 to 3.13 Å"], "sheet_bonds_made": ["Mo–S from 4.10 to 2.60 Å"], "largest_move_of_a_sheet_atom_A": 1.27, "cell_moment_muB": {"r²SCAN+rVV10": 1.0, "HSE06+rVV10": 1.0, "rev-vdW-DF2": 1.0, "RPBE": 1.0}, "highest_filled_and_lowest_empty_level_from_the_upper_vacuum_eV": {"r²SCAN+rVV10": [-5.45, -5.06], "HSE06+rVV10": [-5.76, -4.92]}, "energy_of_bending_the_sheet_alone_eV": 5.93}, "path": {"about": "From above to below, in r²SCAN+rVV10, without the finer mesh. Energies count from the landing from above, and the images' include the smearing's entropy.", "steps": [{"minimum_eV": 0.0, "height_A": 3.65, "nearest_neighbours_A": {"S": [2.89, 2.89, 2.89]}}, {"hop": "climbed", "top_eV": 4.64, "images_height_A": [3.65, 3.4, 2.9, 2.22, 1.7, 1.21, 0.78, 0.4, -0.0], "images_eV": [0.0, 0.61, 2.15, 3.82, 4.64, 4.38, 4.13, 3.98, 3.91], "images_cell_moment_muB": [1.0, 1.0, 1.0, 3.0, 1.0, 1.0, 1.0, 1.0, 1.0]}, {"minimum_eV": 3.91, "height_A": -0.0, "nearest_neighbours_A": {"S": [2.42, 2.42], "Mo": [2.52, 2.76, 3.1]}}, {"hop": "climbed", "top_eV": 4.64, "images_height_A": [-0.0, -0.38, -0.73, -1.3, -1.69, -2.03, -2.82, -3.39, -3.65], "images_eV": [3.91, 3.97, 4.11, 4.44, 4.64, 3.97, 2.29, 0.66, 0.0], "images_cell_moment_muB": [1.0, 1.0, 1.0, 1.0, 1.0, 1.0, 1.0, 1.0, 1.0]}, {"minimum_eV": 0.0, "height_A": -3.65, "nearest_neighbours_A": {"S": [2.89, 2.89, 2.89]}}]}, "structures": {"about": "Cartesian positions in Å, from r²SCAN+rVV10, of the guest and of 24 of the sheet's atoms about its way.", "cell": [[14.847, 8.572, 0.0], [-14.847, 8.572, 0.0], [0.0, 0.0, 17.0]], "empty": ["Mo 4.95 -0.95 0.00", "Mo 3.30 1.90 0.00", "S 4.95 0.95 1.52", "S 4.95 0.95 -1.52", "Mo 0.00 1.90 0.00", "S 1.65 0.95 1.52", "S 1.65 0.95 -1.52", "S 0.00 3.81 1.52", "S 0.00 3.81 -1.52", "Mo 0.00 -3.81 0.00", "S 1.65 -4.76 1.52", "S 1.65 -4.76 -1.52", "Mo -1.65 -0.95 0.00", "S 0.00 -1.90 1.52", "S 0.00 -1.90 -1.52", "Mo 3.30 -3.81 0.00", "Mo 1.65 -0.95 0.00", "S 3.30 -1.91 1.52", "S 3.30 -1.91 -1.52", "S -3.30 -1.90 1.52", "S -3.30 -1.90 -1.52", "Mo -3.30 1.91 0.00", "S -1.65 0.95 1.52", "S -1.65 0.95 -1.52"], "landing_from_above": ["In 1.65 -0.95 3.67", "Mo 4.97 -0.94 0.01", "Mo 3.32 1.91 0.01", "S 4.97 0.96 1.52", "S 4.96 0.95 -1.51", "Mo -0.02 1.91 0.01", "S 1.65 0.98 1.52", "S 1.65 0.95 -1.49", "S -0.01 3.82 1.51", "S -0.01 3.81 -1.52", "Mo 0.00 -3.83 0.01", "S 1.65 -4.79 1.53", "S 1.65 -4.77 -1.51", "Mo -1.67 -0.94 0.01", "S -0.02 -1.92 1.52", "S 0.00 -1.91 -1.49", "Mo 3.30 -3.83 0.01", "Mo 1.65 -0.95 0.02", "S 3.33 -1.92 1.52", "S 3.30 -1.91 -1.49", "S -3.31 -1.90 1.52", "S -3.30 -1.90 -1.51", "Mo -3.31 1.91 0.00", "S -1.67 0.97 1.53", "S -1.66 0.96 -1.51"], "top_of_the_path": ["In 1.09 -1.24 2.05", "Mo 5.24 -1.14 -0.07", "Mo 3.29 2.25 -0.07", "S 4.75 0.84 1.43", "S 4.90 0.92 -1.53", "Mo -0.03 2.07 0.04", "S 1.71 1.50 1.61", "S 1.68 1.09 -1.43", "S -0.02 3.99 1.48", "S -0.02 3.87 -1.57", "Mo -0.16 -3.95 0.30", "S 1.70 -4.80 1.62", "S 1.57 -4.67 -1.37", "Mo -1.86 -1.03 0.31", "S -0.89 -2.43 2.26", "S 0.16 -1.82 -0.70", "Mo 3.42 -3.92 0.04", "Mo 2.72 -0.33 0.28", "S 3.79 -2.13 1.61", "S 3.43 -1.95 -1.44", "S -3.63 -1.99 1.62", "S -3.30 -1.94 -1.40", "Mo -3.29 1.88 0.03", "S -1.65 1.02 1.62", "S -1.61 0.82 -1.36"]}, "run_times": ["relaxation with r²SCAN+rVV10 in our DFT code (3 atoms): 6 s on 8 vCPUs (AMD EPYC).", "starting structures, relaxed by the learned potential PET-MAD-S 1.6 (81 atoms): 59 s on 4 vCPUs (AMD EPYC).", "r²SCAN+rVV10 relaxations in our DFT code, with searches for lower electronic states, 9 runs (81 to 82 atoms): 165 to 1,029 s each on 16 vCPUs (AMD EPYC, Intel Xeon).", "a search for resting places and paths, by the learned potential PET-MAD-S 1.6 (82 atoms): 909 s on 8 vCPUs (AMD EPYC).", "r²SCAN+rVV10 climbing elastic band in our DFT code, with a search for lower electronic states at its top, 2 runs (82 atoms): 3,119 to 3,214 s each on 16 vCPUs (Intel Xeon).", "single points in our DFT code, with searches for lower electronic states, by r²SCAN+rVV10, rev-vdW-DF2, RPBE, 5 runs (1 to 82 atoms): 237 to 2,624 s each on 16 vCPUs (AMD EPYC, AMD EPYC 9755, Intel Xeon).", "HSE06+rVV10 single point in our DFT code, started from r²SCAN+rVV10's, with searches for lower electronic states, 3 runs (1 to 82 atoms): 30 to 67 s each on one H100.", "single points in our DFT code, with searches for lower electronic states, by r²SCAN+rVV10 (81 atoms): 629 s on 16 vCPUs (AMD EPYC 9755).", "HSE06+rVV10 single point in our DFT code, started from r²SCAN+rVV10's, with searches for lower electronic states (81 atoms): 32 s on one H200.", "r²SCAN+rVV10 relaxation of the solid metal in our DFT code (1 atoms): 17 s on 8 vCPUs (AMD EPYC)."]}